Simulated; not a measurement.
{"title": "GeH₄(g) → GeH₃* + H*, at the two atoms of one dimer (bare Si and bare Si) on Si(001)-2×1, with one P atom in the nearest like top site that isn't bonded to the site", "sort": "dissociative adsorption", "process": "epitaxy on Si from the vapour, or its doping, pretreatment or contamination", "equation": "GeH₄(g) → GeH₃* + H*", "surface": "Si(001)-2×1, with one P atom in the nearest like top site that isn't bonded to the site: rows of dimers, eight to a cell. It is clean. The site is the two atoms of one dimer (Si and Si), which are bare. In the equation, * marks a group on the surface.", "molecules": ["germane"], "series": [{"series": "dissociative adsorption, as a guest atom changes (reaction: GeH₄(g) → GeH₃* + H*; crystal: Si; face: (001)-2×1; cover of the other sites: none; at the two atoms of one dimer (bare Si and bare Si))", "what_changes": "a guest atom", "here": "with one P atom in the nearest like top site that isn't bonded to the site"}, {"series": "dissociative adsorption, as the reaction changes (crystal: Si; face: (001)-2×1; cover of the other sites: none; a guest atom: with one P atom in the nearest like top site that isn't bonded to the site; at the two atoms of one dimer (bare Si and bare Si))", "what_changes": "the reaction", "here": "GeH₄(g) → GeH₃* + H*"}], "method": {"slab": "The slab has 7 atomic layers, and was built at the bulk's r²SCAN+rVV10 lattice constants. Its lowest two layers are held, as is the underside's ending of H. The top's reconstruction and cover were chosen, and weren't tested against others. For this record DFT relaxed all but the 64 held atoms of the slab's 144 (Si₁₁₁PH₃₂), in a periodic cell of 15.37 by 15.37 Å at 90° (2.36 nm²) that is 25 Å high.", "dft": "Plane-wave PAW DFT in our DFT code, with a cutoff of 510 eV (around which the plane waves fade out), the single k-point (0.25, 0.25), Gaussian smearing of 0.02 eV and a dipole correction. Each gas is one molecule in a box, at the same cutoff. Structures were converged on r²SCAN+rVV10's own forces, to 0.03 eV/Å unless a doubt says otherwise, by our optimiser, in which a learned potential only chooses the next point. Each energy is then a single point with a search for lower electronic states, magnetic ones included. The values in HSE06-D3(BJ), rev-vdW-DF2 and RPBE are such single points on r²SCAN+rVV10's structures, and not those methods' own minima or saddles. RPBE has no dispersion term, so can put a state that dispersion binds, as it does a large adsorbed molecule, far too high.", "search": "Paths were searched with the potential PET-MAD (PET-MAD-S 1.6, learned from r²SCAN without spin), with D3(BJ) added. From 2 choices of reacting atoms it relaxed 194 poses with the bonds half made, tried to climb from 6 of them to saddles, and drove the bonds from 20 other starts, and found 13 paths, repeats included. Some of those tries were on this slab with its other bare atoms of group IV capped by H, since the potential can let them catch the fragments. A saddle from there was only a first guess on the bare slab. 5 of the lowest paths were then tried in DFT. The record gives one that runs downhill from the gas if there is one, and otherwise the lowest, preferring those without side reactions. Each saddle has a negative curvature in DFT, and was followed down on both sides. A lower path, or another reaction altogether, may exist. Any barrier between the gas and the path's start wasn't searched for in DFT.", "zero_point_terms": "They are harmonic, from the vibrations of 11 atoms at and around the reacting bonds, with all the others held. Each is for r²SCAN+rVV10's own states, and needn't suit a method whose value is between others.", "warnings": "The optimiser's points go through the program's interface for dynamics, which can warn of a trajectory's energy whenever the search jumps to an unrelated structure. A real change of electronic state at a given structure shows against its single point, and is then listed as a doubt."}, "known_errors": ["This sort of step missed our check against measurements. Against 3 measured activation energies of hydrides' and HCl's sticking on Si(001) and Ge(001), with zero-point terms added and the lowest of our mechanisms for each, r²SCAN+rVV10 was off by 0.33 eV on average (98% of their mean size), and too low in each. On the same structures the error was 0.26 eV (77%) in HSE06-D3(BJ), 0.21 eV (62%) in rev-vdW-DF2, 0.19 eV (57%) in RPBE. An apparent activation energy of sticking is only a rough measure of the saddle's energy from the gas.", "In 94 random steps of this kind, a second search with two to four times the tries found a path more than 0.1 eV lower, or one with no barrier, in 6, where barriers averaged 1.0 eV. Six slower ones hadn't ended, and neither search can find a mechanism that wasn't among its routes.", "On our structures, mostly of non-metals, VASP's single points repeated 133 of r²SCAN+rVV10's barriers to 0.008 eV on average (1% of their mean size), and 159 reaction energies to 0.012 eV (1%). A finer k-mesh moved such values by under 0.01 eV on average (under 1%), and by 0.17 eV at most.", "Energies are electronic ones, extrapolated to no smearing, with no zero-point, thermal or entropy terms and no spin–orbit coupling. They hold for this slab and coverage, and the slab's size wasn't varied for this case."], "reacting_bonds": {"site_and_mechanism": "GeH₃ goes to a surface Si atom and H to the other", "bonds_to_form": ["Ge145–Si11", "H146–Si12"], "bonds_to_break": ["Ge145–H146"]}, "outcome": "One saddle was found on the path.", "values": [{"quantity": "barrier", "definition": "The energy of the saddle less that of the path's start.", "eV": {"r²SCAN+rVV10": 0.32, "HSE06-D3(BJ)": 0.31, "rev-vdW-DF2": 0.35, "RPBE": 0.35}, "agreement": "The slab's 3 methods with dispersion span 0.04 eV, or 12% of r²SCAN+rVV10's value.", "zero_point_term_to_add_eV": {"r²SCAN+rVV10": -0.02}}, {"quantity": "saddle's energy from the gas", "definition": "The energy of the saddle less that of the reactants apart. It's negative where the saddle lies below the gas's level.", "eV": {"r²SCAN+rVV10": -0.08, "HSE06-D3(BJ)": -0.18, "rev-vdW-DF2": -0.01, "RPBE": 0.34}, "agreement": "The slab's 3 methods with dispersion agree on the sign, and span 0.17 eV. RPBE, without dispersion, has the opposite sign to r²SCAN+rVV10.", "zero_point_term_to_add_eV": {"r²SCAN+rVV10": 0.0}}, {"quantity": "reverse barrier", "definition": "The energy of the saddle less that of the path's end.", "eV": {"r²SCAN+rVV10": 2.37, "HSE06-D3(BJ)": 2.35, "rev-vdW-DF2": 2.22, "RPBE": 2.2}, "agreement": "The slab's 3 methods with dispersion span 0.15 eV, or 6% of r²SCAN+rVV10's value.", "zero_point_term_to_add_eV": {"r²SCAN+rVV10": -0.05}}, {"quantity": "adsorption energy", "definition": "The energy of the path's start less that of the reactants apart. It's negative where the gas binds, before it reacts. Only places near the reacting sites were searched.", "eV": {"r²SCAN+rVV10": -0.4, "HSE06-D3(BJ)": -0.49, "rev-vdW-DF2": -0.36, "RPBE": -0.01}, "agreement": "The slab's 3 methods with dispersion agree on the sign, and span 0.13 eV, or 32% of r²SCAN+rVV10's value.", "zero_point_term_to_add_eV": {"r²SCAN+rVV10": 0.03}}, {"quantity": "reaction energy", "definition": "The energy of the path's end less that of the reactants apart. It's negative where the step releases energy. The product is the minimum in which this path ends, and may not be the lowest.", "eV": {"r²SCAN+rVV10": -2.45, "HSE06-D3(BJ)": -2.53, "rev-vdW-DF2": -2.22, "RPBE": -1.86}, "agreement": "The slab's 3 methods with dispersion agree on the sign, and span 0.31 eV, or 13% of r²SCAN+rVV10's value. RPBE, without dispersion, has the same sign as r²SCAN+rVV10.", "zero_point_term_to_add_eV": {"r²SCAN+rVV10": 0.06}}], "rate_constants": {"about": "log₁₀ of rates in s⁻¹ over one saddle at one site, by harmonic transition-state theory. Each takes its method's energies, and r²SCAN+rVV10's quantum vibrations of the atoms that the zero-point terms cover, with those under 50 cm⁻¹ raised to that. The spread is that of the methods with dispersion. It isn't the whole error, since tunnelling, other paths, anharmonic motion and the other atoms' entropy are left out. None is given where a barrier is too low for the theory, or from a molecule that the method binds by under 3kT. They haven't been checked against measurements, and aren't rates of growth or etching.", "tables": [{"of": "From the gas over the saddle. It's for a free site and an ideal gas at 1 Torr, and holds while adsorbed molecules mostly desorb again. None is given where they would mostly fill the site.", "rates": [{"celsius": 400, "log10_per_second": {"r²SCAN+rVV10": 3.0, "HSE06-D3(BJ)": 3.7, "rev-vdW-DF2": 2.4, "RPBE": -0.2}, "spread_in_decades": 1.3}, {"celsius": 600, "log10_per_second": {"r²SCAN+rVV10": 3.0, "HSE06-D3(BJ)": 3.6, "rev-vdW-DF2": 2.6, "RPBE": 0.6}, "spread_in_decades": 1.0}, {"celsius": 800, "log10_per_second": {"r²SCAN+rVV10": 3.0, "HSE06-D3(BJ)": 3.5, "rev-vdW-DF2": 2.7, "RPBE": 1.1}, "spread_in_decades": 0.8}, {"celsius": 1000, "log10_per_second": {"r²SCAN+rVV10": 3.1, "HSE06-D3(BJ)": 3.5, "rev-vdW-DF2": 2.8, "RPBE": 1.5}, "spread_in_decades": 0.7}]}, {"of": "From the path's start over the saddle. The molecule can desorb instead, so this doesn't rank gases by how readily they react.", "rates": [{"celsius": 400, "log10_per_second": {"r²SCAN+rVV10": 9.9, "HSE06-D3(BJ)": 10.0, "rev-vdW-DF2": 9.7, "RPBE": null}, "spread_in_decades": 0.3}, {"celsius": 600, "log10_per_second": {"r²SCAN+rVV10": 10.4, "HSE06-D3(BJ)": 10.5, "rev-vdW-DF2": 10.2, "RPBE": null}, "spread_in_decades": 0.3}, {"celsius": 800, "log10_per_second": {"r²SCAN+rVV10": 10.7, "HSE06-D3(BJ)": 10.8, "rev-vdW-DF2": 10.6, "RPBE": null}, "spread_in_decades": 0.2}, {"celsius": 1000, "log10_per_second": {"r²SCAN+rVV10": 11.0, "HSE06-D3(BJ)": 11.0, "rev-vdW-DF2": 10.8, "RPBE": null}, "spread_in_decades": 0.2}]}, {"of": "Backwards from the path's end over the saddle.", "rates": [{"celsius": 400, "log10_per_second": {"r²SCAN+rVV10": -4.7, "HSE06-D3(BJ)": -4.6, "rev-vdW-DF2": -3.6, "RPBE": -3.4}, "spread_in_decades": 1.1}, {"celsius": 600, "log10_per_second": {"r²SCAN+rVV10": -0.7, "HSE06-D3(BJ)": -0.6, "rev-vdW-DF2": 0.2, "RPBE": 0.3}, "spread_in_decades": 0.9}, {"celsius": 800, "log10_per_second": {"r²SCAN+rVV10": 1.8, "HSE06-D3(BJ)": 1.9, "rev-vdW-DF2": 2.5, "RPBE": 2.6}, "spread_in_decades": 0.7}, {"celsius": 1000, "log10_per_second": {"r²SCAN+rVV10": 3.5, "HSE06-D3(BJ)": 3.7, "rev-vdW-DF2": 4.2, "RPBE": 4.2}, "spread_in_decades": 0.7}]}]}, "notes": ["HSE06-D3(BJ)'s values are less sure, since the program warned of the surface before the step, the path's start, the saddle and the path's end (dispersion reference change)."], "states": {"about": "All of these are r²SCAN+rVV10's, unless a key names another method. An atom's number is its place in the cell, and a bonded neighbour is any atom within about 1.3 times the sum of the covalent radii, which at a saddle can be a mere contact. Energies count from the surface before the step, with any arriving gas far away. An imaginary wavenumber is from DFT's curvature along a direction that the optimiser's model gave, so its size is a lower limit. Stiff vibrations are the harmonic ones above 1300 cm⁻¹, of the atoms around the reacting bonds alone. Bader's charges are left out where their basins were doubtful, and on a slab with covalent bonds between like atoms, where their signs can mislead. Löwdin's are on another scale, and are too positive by the electrons that their orbitals miss, as their mean shows. Atoms' moments are Hirshfeld's. A slab's gap and edges are those of the whole thin slab at its k-points, surface states and underside included, so they aren't the material's own. Those points omit Γ, so they can overstate even the slab's gap, and serve only to compare states. Where a molecule has no bound empty level, its LUMO is a state of its box. The dipole is the whole cell's, and is positive where its positive end is on top.", "in_order": [{"state": "the surface before the step", "is": "a minimum", "bonded_neighbours_Å": {"Si11": "Si12 2.31, Si27 2.39, Si23 2.40", "Si12": "Si11 2.31, Si24 2.32, Si28 2.33"}, "loewdin_charges_e": {"Si11": -0.13, "Si12": 0.22, "mean of all atoms": 0.04}, "moments_muB": {"cell": 1.0, "Si8": 0.55}, "gap_eV": {"r²SCAN+rVV10": 0.59, "HSE06-D3(BJ)": 0.95}, "band_edges_from_the_vacuum_eV": {"r²SCAN+rVV10": {"highest_filled": -5.33, "lowest_empty": -4.73}, "HSE06-D3(BJ)": {"highest_filled": -5.48, "lowest_empty": -4.53}}, "dipole_e_Å": -0.34}, {"state": "the arriving gas", "is": "a molecule of GeH₄", "lengths_Å": {"Ge145–H146": 1.52}, "stiff_vibrations_per_cm": [2165, 2175, 2176, 2176], "bonded_neighbours_Å": {"Ge145": "H146 1.52, H149 1.52, H148 1.52, H147 1.52", "H146": "Ge145 1.52"}, "loewdin_charges_e": {"Ge145": 0.39, "H146": -0.04, "mean of all atoms": 0.04}, "homo_lumo_gap_eV": {"r²SCAN+rVV10": 8.5, "HSE06-D3(BJ)": 8.66}}, {"state": "the path's start", "is": "a minimum", "energy_eV": -0.4, "lengths_Å": {"Ge145–Si11": 3.82, "H146–Si12": 1.8, "Ge145–H146": 1.6}, "stiff_vibrations_per_cm": [1758, 2155, 2202, 2221], "bonded_neighbours_Å": {"Si11": "Si12 2.38, Si27 2.40, Si23 2.41", "Si12": "H146 1.80, Si24 2.34, Si28 2.35, Si11 2.38", "Ge145": "H147 1.51, H148 1.51, H149 1.52, H146 1.60", "H146": "Ge145 1.60, Si12 1.80"}, "loewdin_charges_e": {"Si11": -0.2, "Si12": 0.24, "Ge145": 0.51, "H146": -0.07, "mean of all atoms": 0.04}, "moments_muB": {"cell": 1.0, "Si8": 0.55}, "gap_eV": {"r²SCAN+rVV10": 0.6, "HSE06-D3(BJ)": 0.97}, "dipole_e_Å": 0.11}, {"state": "the saddle", "is": "a saddle", "energy_eV": -0.08, "lengths_Å": {"Ge145–Si11": 2.99, "H146–Si12": 1.59, "Ge145–H146": 1.82}, "angles_deg": {"H146–Ge145–Si11": 76, "Ge145–H146–Si12": 119}, "imaginary_wavenumber_per_cm": 231, "stiff_vibrations_per_cm": [1713, 2072, 2152, 2197], "bonded_neighbours_Å": {"Si11": "Si27 2.38, Si12 2.39, Si23 2.39, Ge145 2.99", "Si12": "H146 1.59, Si24 2.35, Si28 2.35, Si11 2.39, Ge145 2.94", "Ge145": "H148 1.51, H147 1.52, H149 1.54, H146 1.82, Si12 2.94, Si11 2.99", "H146": "Si12 1.59, Ge145 1.82"}, "loewdin_charges_e": {"Si11": -0.2, "Si12": 0.22, "Ge145": 0.51, "H146": -0.05, "mean of all atoms": 0.04}, "moments_muB": {"cell": 1.0, "Si8": 0.56}, "gap_eV": {"r²SCAN+rVV10": 0.59, "HSE06-D3(BJ)": 0.96}, "dipole_e_Å": 0.05}, {"state": "the path's end", "is": "a minimum", "energy_eV": -2.45, "lengths_Å": {"Ge145–Si11": 2.37, "H146–Si12": 1.49, "Ge145–H146": 4.06}, "stiff_vibrations_per_cm": [2105, 2134, 2148, 2162], "bonded_neighbours_Å": {"Si11": "Si27 2.37, Si23 2.38, Si12 2.41, Ge145 2.37", "Si12": "H146 1.49, Si24 2.35, Si28 2.36, Si11 2.41", "Ge145": "H148 1.52, H149 1.53, H147 1.53, Si11 2.37", "H146": "Si12 1.49"}, "loewdin_charges_e": {"Si11": 0.04, "Si12": 0.16, "Ge145": 0.27, "H146": -0.04, "mean of all atoms": 0.04}, "moments_muB": {"cell": 1.0, "Si8": 0.57}, "gap_eV": {"r²SCAN+rVV10": 0.61, "HSE06-D3(BJ)": 0.97}, "dipole_e_Å": -0.24}]}, "structures": {"about": "Positions in Å of the reacting groups and the atoms that hold them, with the vacuum along +z. The slab is periodic in its plane, so two bonded atoms may be printed a cell apart. The minima and saddles are r²SCAN+rVV10's.", "the path's start": "Si11 8.25 7.61 15.27; Si12 10.55 7.71 14.67; Si23 7.85 5.77 13.78; Si24 11.40 5.75 13.73; Si27 7.79 9.46 13.82; Si28 11.40 9.71 13.79; Ge145 11.16 7.59 17.75; H146 11.51 7.74 16.20; H147 10.30 8.78 18.09; H148 10.44 6.26 17.87; H149 12.53 7.60 18.41", "the saddle": "Si11 8.29 7.61 15.16; Si12 10.65 7.70 14.76; Si23 7.84 5.73 13.76; Si24 11.40 5.73 13.73; Si27 7.77 9.50 13.81; Si28 11.40 9.71 13.78; Ge145 10.00 7.65 17.62; H146 11.20 7.68 16.25; H147 9.22 8.91 17.94; H148 9.37 6.29 17.85; H149 11.34 7.70 18.38", "the path's end": "Si11 8.40 7.63 14.99; Si12 10.81 7.70 15.00; Si23 7.84 5.69 13.73; Si24 11.39 5.78 13.76; Si27 7.79 9.55 13.75; Si28 11.39 9.66 13.81; Ge145 7.33 7.67 17.11; H146 11.33 7.66 16.39; H147 5.82 7.62 16.87; H148 7.73 6.49 17.98; H149 7.66 8.97 17.84"}, "run_times": ["relaxations with the learned potential PET-MAD and D3(BJ) (144 atoms): 66 s on 8 vCPUs (AMD EPYC).", "r²SCAN+rVV10 relaxation in our DFT code, with the learned potential PET-MAD choosing the steps, 7 runs (144 to 149 atoms): 147 to 540 s each on 16 vCPUs (AMD EPYC).", "r²SCAN+rVV10 single point in our DFT code, with a search for lower electronic states, 10 runs (144 to 149 atoms): 109 to 382 s each on 16 vCPUs (AMD EPYC).", "search for the step's paths with the learned potential PET-MAD and D3(BJ), 2 runs (149 to 162 atoms): 1,775 to 4,863 s each on 16 vCPUs (AMD EPYC, Intel Xeon).", "r²SCAN+rVV10 relaxation of a molecule in our DFT code, with the learned potential PET-MAD choosing the steps (5 atoms): 18 s on 8 vCPUs (AMD EPYC).", "r²SCAN+rVV10 single point of a molecule in our DFT code, with a search for lower electronic states (5 atoms): 19 s on 8 vCPUs (AMD EPYC).", "r²SCAN+rVV10 search for saddles and their ends in our DFT code, with the learned potential PET-MAD choosing the steps (149 atoms): 4,959 s on 16 vCPUs (Intel Xeon).", "rev-vdW-DF2 single point of a molecule in our DFT code, with a search for lower electronic states (5 atoms): 11 s on 8 vCPUs (AMD EPYC).", "RPBE single point of a molecule in our DFT code, with a search for lower electronic states (5 atoms): 6 s on 8 vCPUs (AMD EPYC).", "HSE06-D3(BJ) single point of a molecule in our DFT code, with a search for lower electronic states (5 atoms): 16 s on 8 vCPUs (AMD EPYC).", "rev-vdW-DF2 single point in our DFT code, with a search for lower electronic states (144 atoms): 82 s on 16 vCPUs (AMD EPYC).", "RPBE single point in our DFT code, with a search for lower electronic states (144 atoms): 92 s on 16 vCPUs (AMD EPYC).", "HSE06-D3(BJ) single point in our DFT code, with a search for lower electronic states (144 atoms): 18 s on one H200.", "rev-vdW-DF2 single points on 3 structures in our DFT code, with a search for lower electronic states (149 atoms): 387 s on 16 vCPUs (AMD EPYC).", "RPBE single points on 3 structures in our DFT code, with a search for lower electronic states (149 atoms): 313 s on 16 vCPUs (AMD EPYC).", "HSE06-D3(BJ) single points on 3 structures in our DFT code, with a search for lower electronic states (149 atoms): 59 s on one H200.", "r²SCAN+rVV10 force constants by finite differences in our DFT code, 4 runs (144 to 149 atoms): 914 to 2,340 s each on 16 vCPUs (AMD EPYC).", "r²SCAN+rVV10 force constants by finite differences in our DFT code (5 atoms): 53 s on 8 vCPUs (AMD EPYC)."]}